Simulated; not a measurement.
{"conductor": "Cu (fcc)", "boundary": "Σ13 (510)[001] symmetric tilt boundary", "disorientation_deg": 22.6, "guest": "Mg", "series": ["The resistance that guests add to the Σ13 (510)[001] symmetric tilt boundary of Cu (fcc)", "The resistance that Mg adds to conductors' grain boundaries"], "method": "Landauer transmission at zero bias between two semi-infinite perfect crystals, from plane-wave PAW DFT in our DFT code, in r²SCAN, PBEsol and LAK (the meta-GGA of Lebeda, Aschebrock and Kümmel), all on one structure. The junction's potential comes from a slab of 138 atoms, with about 15 Å or more of each crystal, k-points that span 38 Å or more, a Gaussian smearing of 0.1 eV and no search for lower electronic states. Each crystal's potential comes from a bulk run of its own. The plane waves fade out smoothly around 450 eV in r²SCAN, 360 eV in PBEsol and 570 eV in LAK. The conductance per area, G, is averaged over the electrons' energies at 300 K, with the atoms at rest, and is summed over 1,495 inequivalent k-points in r²SCAN, which the program refined. With G₁ and G₂ the perfect crystals' ballistic conductances, the specific resistance is 1/G − (1/G₁ + 1/G₂)/2, a formula that takes the arriving electrons' directions to be randomised. 1 fΩ m² is 10⁻¹⁵ Ω m². Those sizes and methods are of the cell with 3.07 guests per nm². The clean boundary has the same cutoffs, in its own repeat.", "structure_found_by": "The clean boundary is flat, ordered and at 0 K. 1,031 trials on interatomic potentials, ranked by the learned potential PET-MAD, proposed its forms. r²SCAN relaxed the best in a periodic bicrystal, whose boundaries are about 12 Å apart, and this is the lowest that ended soundly, or the simplest that ties with it. It was then set between two perfect crystals at r²SCAN's lattice, which were held at the offset of that bicrystal's grains, and r²SCAN relaxed the 18 Å between them again, in a slab with about 7 Å or more of each. At 1.02 guests per nm², a learned potential proposed the guest's sites, r²SCAN relaxed 7 of them, and the lowest sound one was taken. Each denser cell starts from that site in a smaller repeat, with no new search, so it needn't be the lowest form at its coverage, and whether it would form wasn't calculated. Every cell was relaxed as a bicrystal with guests at one of its two boundaries, whose grains could part and slide, and then between perfect crystals as the clean one was. The guests are an ordered array, and not a random one. The dilute guest had no moment over 0.1 μB, so no cell has spin.", "tests": "On 15 ordered grain boundaries in 11 conductors, 25 Å of each crystal in the slab changed the resistance by at most 0.5%. Relaxing a region about 10 Å thicker around each of those boundaries changed its resistance by at most 2%. As a second code, SIESTA with TBtrans repeated 200 of our smaller ordered boundaries in PBEsol, on the same structures and by the same formula. Of those, 95 had a guest, and 183 were drawn at random. It gave no result on 2 more. Our DFT code's whole resistance differed from SIESTA's by a median 1.3%, and by at most 20%. In seven null tests, in which the guest was the host's own atom in a shaken supercell, the resistance came within 1.5% of the clean boundary's, and our margin for a real change is twice that. Without the refined run, what the guests add in the main method moved by a median 0.2% of the clean boundary's resistance, and by at most 3%, in 51 cells of 19 cases. A null test at copper's coherent twin was then 3.6% off, so without that run the margin is 7% at a boundary that reflects under a tenth.", "lab_check": "We found no usable measurement of what a known amount of an impurity adds to a boundary's resistance. On elemental metals' clean boundaries this method missed its lab check, as in earlier studies, since real polycrystals resisted up to several times as much.", "the_dilute_site": {"about": "In r²SCAN, PBEsol and RPBE, on r²SCAN's structures, scaled to each method's lattice, at a fixed length and at 0 K. A negative energy favours the boundary over the guest's lowest site in the bulk. In 20 tests, twice the area moved such an energy by about 0.04 eV on average (3 to 6% of the mean size), and by 0.2 eV at most. The lab check above isn't of these energies.", "sort": "in place of Cu", "distance_from_the_boundary's_plane_A": 0.0, "segregation_energy_eV": {"r²SCAN": -1.03, "PBEsol": -1.07, "RPBE": -0.88}}, "by_coverage": [{"guests_per_nm2": 1.02, "guests'_spacing_along_their_rows_and_between_those_A": [9.1, 10.8], "doubts": ["Some of these results are doubtful; see the notes after them."], "results": {"r²SCAN": {"specific_resistance_fOhm_m2": 0.117, "conductance_per_fOhm_m2": 0.9971, "perfect_crystal's_ballistic_conductance_per_fOhm_m2": 1.13, "percent_of_channels_reflected": 11.7, "program's_estimate_of_the_k_sum's_error_in_the_conductance_percent": 0.4}, "PBEsol": {"specific_resistance_fOhm_m2": 0.116, "conductance_per_fOhm_m2": 1.001, "perfect_crystal's_ballistic_conductance_per_fOhm_m2": 1.13, "percent_of_channels_reflected": 11.7, "program's_estimate_of_the_k_sum's_error_in_the_conductance_percent": 0.3}, "LAK": {"specific_resistance_fOhm_m2": 0.12, "conductance_per_fOhm_m2": 0.9922, "perfect_crystal's_ballistic_conductance_per_fOhm_m2": 1.13, "percent_of_channels_reflected": 11.9, "program's_estimate_of_the_k_sum's_error_in_the_conductance_percent": 0.4}}, "clean_boundary's_specific_resistance_fOhm_m2": {"r²SCAN": 0.112, "PBEsol": 0.111, "LAK": 0.115}, "added_resistance_fOhm_m2": {"r²SCAN": 0.005, "PBEsol": 0.005, "LAK": 0.004}, "added_as_percent_of_the_clean": {"r²SCAN": 5, "PBEsol": 5, "LAK": 4}, "agreement": "All 3 methods with a value have it raise the resistance, by 4% to 5%.", "in_r²SCAN": {"guest's_neighbours_within_1.25_times_its_shortest_bonds_A": {"Cu": [2.69, 2.69, 2.72, 2.72, 2.72, 2.72, 2.89, 2.89, 2.95, 2.95, 2.95, 2.95, 2.99, 2.99]}, "widening_over_the_clean_boundary_A": 0.04, "grains'_slide_from_the_start_A": 0.0, "largest_change_in_a_distance_under_3.5_A_from_the_start_A": 0.03, "guest's_Bader_charge_e": 1.6}, "notes_on_the_results": {"doubts": ["In r²SCAN and PBEsol and LAK this cell or the clean one lacks the second, refined self-consistent run, so their difference is less sure."]}}, {"guests_per_nm2": 3.07, "guests'_spacing_along_their_rows_and_between_those_A": [3.6, 9.1], "doubts": ["Some of these results are doubtful; see the notes after them."], "results": {"r²SCAN": {"specific_resistance_fOhm_m2": 0.127, "conductance_per_fOhm_m2": 0.9882, "perfect_crystal's_ballistic_conductance_per_fOhm_m2": 1.13, "percent_of_channels_reflected": 12.5, "program's_estimate_of_the_k_sum's_error_in_the_conductance_percent": 0.3}, "PBEsol": {"specific_resistance_fOhm_m2": 0.125, "conductance_per_fOhm_m2": 0.9928, "perfect_crystal's_ballistic_conductance_per_fOhm_m2": 1.13, "percent_of_channels_reflected": 12.4, "program's_estimate_of_the_k_sum's_error_in_the_conductance_percent": 0.3}, "LAK": {"specific_resistance_fOhm_m2": 0.13, "conductance_per_fOhm_m2": 0.9827, "perfect_crystal's_ballistic_conductance_per_fOhm_m2": 1.13, "percent_of_channels_reflected": 12.8, "program's_estimate_of_the_k_sum's_error_in_the_conductance_percent": 0.3}}, "clean_boundary's_specific_resistance_fOhm_m2": {"r²SCAN": 0.112, "PBEsol": 0.111, "LAK": 0.115}, "added_resistance_fOhm_m2": {"r²SCAN": 0.015, "PBEsol": 0.013, "LAK": 0.014}, "added_as_percent_of_the_clean": {"r²SCAN": 13, "PBEsol": 12, "LAK": 13}, "agreement": "All 3 methods with a value have it raise the resistance, by 12% to 13%.", "in_r²SCAN": {"guest's_neighbours_within_1.25_times_its_shortest_bonds_A": {"Cu": [2.68, 2.68, 2.72, 2.72, 2.72, 2.72, 2.9, 2.9, 2.95, 2.95, 2.95, 2.95, 3.08, 3.08]}, "widening_over_the_clean_boundary_A": 0.1, "grains'_slide_from_the_start_A": 0.01, "largest_change_in_a_distance_under_3.5_A_from_the_start_A": 0.12, "guest's_Bader_charge_e": 1.6}, "notes_on_the_results": {"doubts": ["In r²SCAN and PBEsol and LAK this cell or the clean one lacks the second, refined self-consistent run, so their difference is less sure."]}}], "the_boundary": {"about": "In r²SCAN, for the clean boundary in the periodic bicrystal. A bond joins atoms within 3.05 Å. An atom is disturbed if its neighbours lie, as a root mean square, over a tenth of the shortest bond from their places in either grain.", "lattice_constants_A": [3.576, 3.576, 3.576], "energy_J_m2": 0.942, "excess_volume_A3_per_A2": 0.22, "repeat's_area_A2": 32.6, "the_boundary's_plane_is": "a mirror", "disturbed_atoms_per_nm2": 30.7, "net_bonds_missing_per_nm2": 6.1, "shortest_distances_A": {"bicrystal": {"Cu–Cu": 2.31}, "bulk": {"Cu–Cu": 2.53}}}, "structure_at_3.07_guests_per_nm2": {"guest's_place_among_the_atoms_between_counted_from_0": 24, "repeat_in_the_plane_A": [[3.5757, 0.0, 0.0], [0.0, 9.1162, 0.0]], "lower_crystal": {"fills_the_heights_below_A": 2.929, "vectors_A": [[-3.5757, 0.0, 0.0], [0.0, -9.1162, 0.0], [1.7878, -1.7531, 0.3506]], "atoms_A": [["Cu", 2.685, 5.437, 5.909]]}, "atoms_between_A": [["Cu", 2.685, 1.23, 3.103], ["Cu", 0.897, 8.589, 3.46], ["Cu", 2.685, 6.834, 3.817], ["Cu", 0.897, 5.09, 4.159], ["Cu", 2.685, 3.34, 4.501], ["Cu", 0.897, 1.586, 4.85], ["Cu", 2.685, 8.941, 5.208], ["Cu", 0.897, 7.181, 5.578], ["Cu", 2.685, 5.424, 5.935], ["Cu", 0.897, 3.687, 6.263], ["Cu", 2.685, 1.95, 6.597], ["Cu", 0.897, 0.202, 6.943], ["Cu", 2.685, 7.535, 7.311], ["Cu", 0.897, 5.745, 7.696], ["Cu", 2.685, 4.001, 8.064], ["Cu", 0.897, 2.321, 8.378], ["Cu", 2.685, 0.587, 8.678], ["Cu", 0.897, 7.911, 8.995], ["Cu", 2.685, 6.062, 9.402], ["Cu", 0.897, 4.319, 9.927], ["Cu", 2.685, 2.682, 10.27], ["Cu", 0.897, 0.964, 10.407], ["Cu", 2.685, 8.223, 10.664], ["Cu", 0.897, 6.475, 11.01], ["Mg", 2.685, 4.827, 12.221], ["Cu", 0.897, 8.527, 12.222], ["Cu", 2.685, 1.123, 12.222], ["Cu", 0.897, 2.826, 12.223], ["Cu", 0.897, 6.475, 13.434], ["Cu", 2.685, 8.223, 13.78], ["Cu", 0.897, 0.963, 14.038], ["Cu", 2.685, 2.681, 14.174], ["Cu", 0.897, 4.318, 14.517], ["Cu", 2.685, 6.062, 15.042], ["Cu", 0.897, 7.91, 15.449], ["Cu", 2.685, 0.587, 15.766], ["Cu", 0.897, 2.321, 16.066], ["Cu", 2.685, 4.001, 16.379], ["Cu", 0.897, 5.745, 16.749], ["Cu", 2.685, 7.535, 17.133], ["Cu", 0.897, 0.202, 17.501], ["Cu", 2.685, 1.95, 17.847], ["Cu", 0.897, 3.687, 18.181], ["Cu", 2.685, 5.424, 18.509], ["Cu", 0.897, 7.181, 18.866], ["Cu", 2.685, 8.941, 19.236], ["Cu", 0.897, 1.586, 19.594], ["Cu", 2.685, 3.34, 19.943], ["Cu", 0.897, 5.09, 20.285], ["Cu", 2.685, 6.834, 20.627], ["Cu", 0.897, 8.589, 20.984], ["Cu", 2.685, 1.23, 21.341]], "upper_crystal": {"fills_the_heights_above_A": 21.515, "vectors_A": [[3.5757, 0.0, 0.0], [0.0, 9.1162, 0.0], [-1.7878, 1.7531, 0.3506]], "atoms_A": [["Cu", 2.685, 5.437, 18.535]]}}, "run_times": ["r²SCAN relaxation between two leads, in our DFT code (92 atoms): 11 s on one H200.", "r²SCAN relaxation of a bicrystal and its third vector, in our DFT code (204 atoms): 184 s on 32 vCPUs (AMD EPYC).", "r²SCAN relaxation of a bicrystal and its third vector, in our DFT code (204 atoms): 11 s on one H100.", "r²SCAN relaxation between two leads, in our DFT code, 2 runs (92 to 276 atoms): 164 to 635 s each on 32 vCPUs (AMD EPYC, Intel Xeon).", "r²SCAN transmission in our DFT code, 2 runs (138 to 414 atoms): 135 to 1,310 s each on one H100.", "PBEsol transmission in our DFT code, 2 runs (138 to 414 atoms): 113 to 976 s each on one H100.", "LAK transmission in our DFT code, 2 runs (138 to 414 atoms): 120 to 1,548 s each on one H100.", "r²SCAN relaxation of a bicrystal and its third vector, in our DFT code, 2 runs (68 atoms): 42 to 87 s each on 16 vCPUs (AMD EPYC, Intel Xeon 6975P-C).", "r²SCAN transmission in our DFT code (138 atoms): 6,486 s on 32 vCPUs (Intel Xeon).", "PBEsol transmission in our DFT code (138 atoms): 5,194 s on 32 vCPUs (Intel Xeon).", "LAK transmission in our DFT code (138 atoms): 5,895 s on 32 vCPUs (Intel Xeon)."]}